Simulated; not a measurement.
{"formula": "YZr2Fe9", "space_group": "R-3m", "property": "magnetocrystalline anisotropy and orbital moments", "method": {"name": "r²SCAN with spin–orbit coupling, in the projected form, by second variation, summed by tetrahedra, without the spins' canting", "program": "dft", "known_error": "On 20 ferromagnetic metals in our tests, given their measured structures and orders, it had the measured easy direction for 16 and the anisotropy constant within a factor of two for 10, but another order can reverse its sign. r²SCAN has no unique form for spins that can tilt. On 60 random magnets with small cells, in the DFT code but with smearing, older PAW data and coarser k-meshes, the spin–orbit part in its multicollinear form, which we trust less, differed from the projected form's by a median of 21%, and had the other sign for 6."}, "notes": ["The anisotropy is for 0 K, and includes the dipolar energy. We haven't tested the orbital moments against measurements.", "An element's sites are numbered as they come in the structure.", "The remaining notes are on the crystal's structure and ground state.", "r²SCAN can give a metal moments that are too large, or that the real one lacks, and can choose the wrong order."], "values": {"anisotropy_constant_MJ_per_m3": -0.73, "anisotropy_energy_meV_per_magnetic_atom": -0.089, "easy_plane_at_right_angles_to": "c", "direction_is_clear_of_the_k_point_error": true, "field_that_turns_it_out_of_the_plane_T": 1.5, "spin_magnetisation_T": 1.21, "orbital_moments_μB": {"spins along c": {"Y": -0.007, "Zr": -0.023, "Fe1": 0.04, "Fe2": 0.038, "Fe3": 0.044}, "spins along a": {"Y": -0.006, "Zr": -0.02, "Fe1": 0.042, "Fe2": 0.044, "Fe3": 0.043}}}, "structure": {"cell": {"a": 5.041, "c": 24.062}, "sites": [["Y", "3a", 0, 0, 0], ["Zr", "6c", 0, 0, 0.1428], ["Fe", "3b", 0, 0, 0.5], ["Fe", "6c", 0, 0, 0.3329], ["Fe", "18h", 0.166, 0.834, 0.2496]], "relaxed_in": "r²SCAN", "starting_structure": "a calculated one from the Alexandria database"}, "ground_state": {"method": "r²SCAN", "program": "dft", "energy_above_hull_meV_per_atom": 0, "magnetic_order": "ferrimagnetic"}, "notes_on_the_results": {"notes": ["Spin–orbit coupling is added to the collinear state by second variation. In r²SCAN the spin moments within atomic spheres are Y −0.35, Zr −0.78, Fe1 2.43, Fe2 2.69, Fe3 2.56 μB. The magnetic atoms are taken to be those of Fe1, Fe2 and Fe3.", "The spins lie in the plane at right angles to c. Along c they cost 0.089 meV per magnetic atom more, so K = −0.73 MJ/m³, to within about 0.02 from the k-points and how they are summed.", "In meV per magnetic atom, the energy along a less that along c is made of −0.101 from spin–orbit coupling in second variation with smearing, −0.004 from removing the smearing and +0.016 from the dipolar fields between the atoms (without a sample's shape). Half the change in each element's spin–orbit energy is Y −0.014, Zr +0.006, Fe −0.091. That splits what two elements cause together equally between them, and would add up to the first part if second order were exact.", "Orbital moments are means over a site's atoms, projected on orthogonalised (Löwdin) atomic orbitals, in second variation, and positive where parallel to the atom's spin.", "As a magnet it has no easy axis, and so no magnetic hardness.", "The dipolar part is summed over the spin density of the run without spin–orbit coupling. It leaves out each atom's field on itself, taking an atom to be all the points that lie nearest to it. With touching spheres as the atoms, it would be +0.017 meV per magnetic atom, in place of +0.016.", "In its projected form, r²SCAN sees the spin density only along the direction that is being tested, so a tilt of the spins away from that direction has no exchange field. Symmetry lets the spins cant when they lie along some of these directions. The projected form leaves out the energy of that canting, which can exceed the whole anisotropy, and reverse its sign.", "The finest k-mesh has 2,048 points. The directions' energies are summed on it by tetrahedra, which have no smearing but converge more slowly with the k-mesh. The density, the spin and orbital moments and the elements' shares have a Gaussian smearing of 0.1 eV. The PAW data and the cutoff, of 561 eV, are the defaults of the DFT code."]}, "run_times": {"this_property": ["r²SCAN single point (12 atoms, 256 k-points, spin-polarised): 31 s on 4 vCPUs (Intel Xeon).", "NumPy and SciPy, dipolar sum over the spin density: 8 s on 4 vCPUs (Intel Xeon).", "r²SCAN single point with force-theorem magnetic anisotropy, continued from the converged state (12 atoms, 256 k-points, 2,048-point k-mesh for the non-self-consistent bands, spin-polarised): 8.0 min on 4 vCPUs (Intel Xeon).", "Together these used 34 vCPU-minutes."]}}